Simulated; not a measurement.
{"formula": "LiY(BH4)4", "space_group": "P-42m", "property": "band gap under pressure", "method": {"name": "r²SCAN+rVV10, from cells of slightly less and more volume with the shape and atoms relaxed, at 0 K", "program": "dft", "known_error": "In our tests of r²SCAN on nine mostly stiff crystals without moments, the gap's dE/d ln V was on average 1.0 eV from the measured one and its dE/dP 7 meV per GPa, though a soft crystal's error per GPa can be many times that."}, "notes": ["Its molecules, chains or layers are only weakly bound to one another, so the modulus, and any slope per GPa, is rough.", "The remaining notes are on the crystal's structure and ground state.", "The gap in r²SCAN+rVV10 is typically 20 to 30% too narrow, by our tests."], "caution": "Some of these results are doubtful; see the notes after them.", "values": {"gap_slope_with_pressure_meV_per_GPa": -131, "gap_slope_with_log_volume_eV": 1.47, "least_direct_gap_slope_with_log_volume_eV": 1.51, "hydrostatic_bulk_modulus_GPa": 11.2}, "structure": {"cell": {"a": 6.128, "c": 5.538}, "sites": [["Li", "1a", 0, 0, 0], ["Y", "1d", 0.5, 0.5, 0], ["B", "4n", 0.2517, 0.2517, 0.2197], ["H", "4n", 0.131, 0.131, 0.3258], ["H", "4n", 0.2344, 0.2344, 0.9974], ["H", "8o", 0.2131, 0.4442, 0.2664]], "relaxed_in": "r²SCAN+rVV10", "starting_structure": "a calculated one from the Materials Project"}, "ground_state": {"method": "r²SCAN+rVV10", "program": "dft", "energy_above_hull_meV_per_atom": 15, "band_gap_eV": 6.03, "magnetic_order": "none"}, "notes_on_the_results": {"notes": ["With 2% less and more volume (steps of 0.02 in ln V), and the shape and atoms relaxed, the pressure changes by +0.24 and −0.20 GPa, which is a bulk modulus of 11.2 GPa. Each 1% of volume changes a by 0.15% and c by 0.70%.", "The r²SCAN+rVV10 gap changes by −30 meV when squeezed and by +28 meV when stretched, so dE/d ln V is 1.47 eV and dE/dP is −131.4 meV per GPa.", "The least direct gap changes by −31 meV when squeezed and by +29 meV when stretched, so its dE/d ln V is 1.51 eV and its dE/dP is −134.5 meV per GPa.", "Its elastic constants didn't settle whether the structure is mechanically stable, and these results are for it with its symmetry kept.", "The remaining notes are on the crystal's structure and ground state.", "The crystal's relaxation began in space group P-42c with 44 atoms in the primitive cell, and ended within 0.03 Å of the higher symmetry of space group P-42m."]}, "run_times": {"this_property": ["r²SCAN+rVV10 relaxation in a fixed cell, 5 runs (22 atoms, 180 k-points): from 7 s (1 step) to 15 s (5 steps) on 16 vCPUs (AMD EPYC), summing to 51 s.", "r²SCAN+rVV10 single point with band energies, 3 runs (22 atoms, 48 k-points): from 6 s (bands at 30 k-points) to 6 s (bands at 55 k-points) on 16 vCPUs (AMD EPYC), summing to 18 s.", "Together these used 18 vCPU-minutes."]}}